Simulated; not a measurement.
{"formula": "MnO", "space_group": "R-3m", "property": "sound speeds, the Debye temperature, and rough estimates of the thermal conductivity", "method": {"name": "Christoffel's equation for sound, starting from the crystal as relaxed in AM05", "program": "VASP 6.6.1", "run_in": "AM05", "by_quantity": ["Debye temperature, longitudinal speed of sound, transverse speed of sound: AM05, from the elastic constants"], "in_general": "The elastic constants, from strained cells in the ground state's own method, give the speeds and the Debye temperature. Cahill's model gives the conductivity of a glass, and Slack's formula a rough one for the crystal, with no scattering calculated and the anharmonicity guessed from Poisson's ratio. In our test on 51 measured crystals, with r²SCAN's elastic constants, Slack's was typically off by a factor of 2.6, either way. The ground state's own program gives the stresses. Our own scripts fit the elastic constants to them, and apply the published formulas."}, "structure": {"cell": {"a": 3.145, "c": 7.303}, "sites": [["Mn", "3a", 0, 0, 0], ["O", "3b", 0, 0, 0.5]], "relaxed_in": "AM05", "starting_structure": "a measured one from the Crystallography Open Database"}, "values": {"longitudinal_sound_speed_of_a_polycrystal_in_km/s": 6.25, "shear_sound_speed_of_a_polycrystal_in_km/s": 2.9, "Debye_mean_of_the_sound_speeds_in_km/s": 3.24, "highest_sound_speed_in_any_direction_in_km/s": 6.78, "lowest_sound_speed_in_any_direction_in_km/s": 2.45, "acoustic_impedance_of_a_polycrystal_in_MRayl": 35.3, "Debye_temperature_from_the_elastic_constants_in_K": 442, "least_lattice_thermal_conductivity_at_300_K_by_Cahill's_model_in_W/(m_K)": 1.17, "lattice_thermal_conductivity_at_300_K_by_Slack's_formula_in_W/(m_K)": 8.3}, "notes_on_the_results": {"notes": ["Sound, from the elastic constants by VASP's AM05: in a polycrystal 6.25 km/s lengthwise and 2.90 in shear, from a bulk modulus of 157 GPa, a shear modulus of 47.5 GPa and a density of 5.65 g/cm³. Its acoustic impedance is 35.3 MRayl.", "The three waves' speeds in km/s are 6.75, 3.29 and 2.45 along a; 5.87, 2.55 and 2.55 along c. Over all directions they range from 2.45 to 6.78.", "Debye temperature: 442 K, from a mean speed of 3.24 km/s, which is over the single crystal's directions and weights the slowest waves most.", "Cahill's model gives 1.17 W/(m K) at 300 K for the conductivity that its lattice would have as a glass, which is roughly the least that it could have.", "Slack's formula gives 8.3 W/(m K) at 300 K, for 2 atoms in the primitive cell and a Grüneisen parameter of 2.24, which is only guessed from Poisson's ratio, 0.36. No scattering of phonons was calculated."]}, "run_times": {"this_calculation": ["The learned potential PET-OMat, finite-difference Hessian to precondition DFT's relaxation, 5 runs (4 atoms): 2 s each on 4 vCPUs (AMD EPYC), summing to 10 s.", "VASP, AM05 relaxation in a fixed cell for the elastic constants, 5 runs (4 atoms, 1,323 k-points, spin-polarised, 1 step): 42 to 94 s each on 16 vCPUs, summing to 6.2 min.", "Together these used 1.7 vCPU-hours."]}}